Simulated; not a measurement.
{"formula": "CaV2O4", "space_group": "P1", "property": "electric field gradients and quadrupole couplings", "method": {"name": "r²SCAN+U (U = 1 eV on V)", "program": "dft", "known_error": "In our tests on 74 crystals, none a known magnet or with a U, 83 quadrupole couplings lay typically 10% from the measured ones, but small ones can be far off, and in four salts with nearly degenerate d orbitals Fe's Mössbauer splittings were mostly 1.6 to 3 times too large."}, "notes": ["The gradients are for atoms at rest. Vzz is the tensor's principal value of largest size. A coupling is the size of eQVzz/h, for the isotope's tabulated quadrupole moment Q (Stone, IAEA, INDC(NDS)-0833, 2021). A site's number counts its element's sites in the structure's order.", "The gradients are those of the magnetic state, whose order, uneven filling of the orbitals or slight distortion can give a site a gradient or an asymmetry that the structure's symmetry forbids. Where it makes a site's atoms differ, the largest is given. An NQR line leaves out the hyperfine field of that order, which would split it.", "The remaining notes are on the crystal's structure and ground state.", "In our tests on oxides, the gap in r²SCAN with a U missed measured ones by 0.5 eV on average, and was about as often too wide as too narrow.", "r²SCAN+U can choose the wrong magnetic order, or give one to a crystal that really has none.", "With a U, an order of the d orbitals can distort a crystal far more than it really does."], "caution": "Some of these results are doubtful; see the notes after them.", "values": {"sites": {"Ca1": {"Vzz_1e21_V_per_m2": 1.3, "asymmetry": 0.54, "isotope": "43Ca", "quadrupole_coupling_size_MHz": 1.28, "highest_NQR_line_MHz": 0.266}, "Ca2": {"Vzz_1e21_V_per_m2": -3.18, "asymmetry": 0.01, "isotope": "43Ca", "quadrupole_coupling_size_MHz": 3.14, "highest_NQR_line_MHz": 0.672}, "Ca3": {"Vzz_1e21_V_per_m2": -0.32, "asymmetry": 0.82, "isotope": "43Ca", "quadrupole_coupling_size_MHz": 0.318, "highest_NQR_line_MHz": 0.063}, "Ca4": {"Vzz_1e21_V_per_m2": -3.62, "asymmetry": 0.05, "isotope": "43Ca", "quadrupole_coupling_size_MHz": 3.57, "highest_NQR_line_MHz": 0.765}, "Ca5": {"Vzz_1e21_V_per_m2": 0.31, "asymmetry": 0.68, "isotope": "43Ca", "quadrupole_coupling_size_MHz": 0.308, "highest_NQR_line_MHz": 0.063}, "Ca6": {"Vzz_1e21_V_per_m2": -2.91, "asymmetry": 0.1, "isotope": "43Ca", "quadrupole_coupling_size_MHz": 2.87, "highest_NQR_line_MHz": 0.614}, "V1": {"Vzz_1e21_V_per_m2": -7.1, "asymmetry": 0.51, "Vzz_axis": "at 79° to its shortest bond (to O)", "isotope": "51V", "quadrupole_coupling_size_MHz": 8.93, "highest_NQR_line_MHz": 1.86}, "V2": {"Vzz_1e21_V_per_m2": -7.15, "asymmetry": 0.62, "Vzz_axis": "at 83° to its shortest bond (to O)", "isotope": "51V", "quadrupole_coupling_size_MHz": 8.99, "highest_NQR_line_MHz": 1.85}, "V3": {"Vzz_1e21_V_per_m2": -6.96, "asymmetry": 0.21, "Vzz_axis": "towards a neighbouring O", "isotope": "51V", "quadrupole_coupling_size_MHz": 8.75, "highest_NQR_line_MHz": 1.87}, "V4": {"Vzz_1e21_V_per_m2": -0.2, "asymmetry": 0.51, "Vzz_axis": "towards a neighbouring O", "isotope": "51V", "quadrupole_coupling_size_MHz": 0.256, "highest_NQR_line_MHz": 0.053}, "V5": {"Vzz_1e21_V_per_m2": -8.17, "asymmetry": 0.5, "Vzz_axis": "towards a neighbouring O", "isotope": "51V", "quadrupole_coupling_size_MHz": 10.3, "highest_NQR_line_MHz": 2.15}, "V6": {"Vzz_1e21_V_per_m2": -5.07, "asymmetry": 0.3, "Vzz_axis": "towards a neighbouring O", "isotope": "51V", "quadrupole_coupling_size_MHz": 6.37, "highest_NQR_line_MHz": 1.35}, "V7": {"Vzz_1e21_V_per_m2": -4.3, "asymmetry": 0.62, "Vzz_axis": "towards a neighbouring O", "isotope": "51V", "quadrupole_coupling_size_MHz": 5.41, "highest_NQR_line_MHz": 1.11}, "V8": {"Vzz_1e21_V_per_m2": -6.97, "asymmetry": 0.56, "Vzz_axis": "at 79° to its shortest bond (to O)", "isotope": "51V", "quadrupole_coupling_size_MHz": 8.77, "highest_NQR_line_MHz": 1.82}, "V9": {"Vzz_1e21_V_per_m2": 0.81, "asymmetry": 0.4, "Vzz_axis": "towards a neighbouring O", "isotope": "51V", "quadrupole_coupling_size_MHz": 1.01, "highest_NQR_line_MHz": 0.213}, "V10": {"Vzz_1e21_V_per_m2": -6.93, "asymmetry": 0.25, "Vzz_axis": "towards a neighbouring O", "isotope": "51V", "quadrupole_coupling_size_MHz": 8.71, "highest_NQR_line_MHz": 1.85}, "V11": {"Vzz_1e21_V_per_m2": -6.94, "asymmetry": 0.2, "Vzz_axis": "towards a neighbouring O", "isotope": "51V", "quadrupole_coupling_size_MHz": 8.72, "highest_NQR_line_MHz": 1.86}, "V12": {"Vzz_1e21_V_per_m2": -4.28, "asymmetry": 0.7, "Vzz_axis": "towards a neighbouring O", "isotope": "51V", "quadrupole_coupling_size_MHz": 5.38, "highest_NQR_line_MHz": 1.09}, "O1": {"Vzz_1e21_V_per_m2": -2.47, "asymmetry": 0.05, "isotope": "17O", "quadrupole_coupling_size_MHz": 1.53, "highest_NQR_line_MHz": 0.458}, "O2": {"Vzz_1e21_V_per_m2": -4.56, "asymmetry": 0.55, "isotope": "17O", "quadrupole_coupling_size_MHz": 2.82, "highest_NQR_line_MHz": 0.805}, "O3": {"Vzz_1e21_V_per_m2": 2.39, "asymmetry": 0.77, "isotope": "17O", "quadrupole_coupling_size_MHz": 1.48, "highest_NQR_line_MHz": 0.407}, "O4": {"Vzz_1e21_V_per_m2": -2.31, "asymmetry": 0.97, "isotope": "17O", "quadrupole_coupling_size_MHz": 1.43, "highest_NQR_line_MHz": 0.38}, "O5": {"Vzz_1e21_V_per_m2": -2.65, "asymmetry": 0.23, "isotope": "17O", "quadrupole_coupling_size_MHz": 1.64, "highest_NQR_line_MHz": 0.488}, "O6": {"Vzz_1e21_V_per_m2": -2.48, "asymmetry": 0.43, "isotope": "17O", "quadrupole_coupling_size_MHz": 1.54, "highest_NQR_line_MHz": 0.446}, "O7": {"Vzz_1e21_V_per_m2": 3.01, "asymmetry": 0.01, "isotope": "17O", "quadrupole_coupling_size_MHz": 1.86, "highest_NQR_line_MHz": 0.559}, "O8": {"Vzz_1e21_V_per_m2": -1.93, "asymmetry": 0.08, "isotope": "17O", "quadrupole_coupling_size_MHz": 1.2, "highest_NQR_line_MHz": 0.359}, "O9": {"Vzz_1e21_V_per_m2": -3.76, "asymmetry": 0.56, "isotope": "17O", "quadrupole_coupling_size_MHz": 2.32, "highest_NQR_line_MHz": 0.661}, "O10": {"Vzz_1e21_V_per_m2": -1.98, "asymmetry": 0.75, "isotope": "17O", "quadrupole_coupling_size_MHz": 1.22, "highest_NQR_line_MHz": 0.337}, "O11": {"Vzz_1e21_V_per_m2": -4.42, "asymmetry": 0.35, "isotope": "17O", "quadrupole_coupling_size_MHz": 2.74, "highest_NQR_line_MHz": 0.802}, "O12": {"Vzz_1e21_V_per_m2": -4.58, "asymmetry": 0.43, "isotope": "17O", "quadrupole_coupling_size_MHz": 2.83, "highest_NQR_line_MHz": 0.822}, "O13": {"Vzz_1e21_V_per_m2": 3.23, "asymmetry": 0.75, "isotope": "17O", "quadrupole_coupling_size_MHz": 2.0, "highest_NQR_line_MHz": 0.55}, "O14": {"Vzz_1e21_V_per_m2": 3.0, "asymmetry": 0.73, "isotope": "17O", "quadrupole_coupling_size_MHz": 1.86, "highest_NQR_line_MHz": 0.514}, "O15": {"Vzz_1e21_V_per_m2": -2.67, "asymmetry": 0.34, "isotope": "17O", "quadrupole_coupling_size_MHz": 1.65, "highest_NQR_line_MHz": 0.484}, "O16": {"Vzz_1e21_V_per_m2": -3.63, "asymmetry": 0.02, "isotope": "17O", "quadrupole_coupling_size_MHz": 2.25, "highest_NQR_line_MHz": 0.674}, "O17": {"Vzz_1e21_V_per_m2": 2.74, "asymmetry": 0.01, "isotope": "17O", "quadrupole_coupling_size_MHz": 1.7, "highest_NQR_line_MHz": 0.509}, "O18": {"Vzz_1e21_V_per_m2": 2.41, "asymmetry": 0.75, "isotope": "17O", "quadrupole_coupling_size_MHz": 1.49, "highest_NQR_line_MHz": 0.412}, "O19": {"Vzz_1e21_V_per_m2": -1.96, "asymmetry": 0.75, "isotope": "17O", "quadrupole_coupling_size_MHz": 1.21, "highest_NQR_line_MHz": 0.335}, "O20": {"Vzz_1e21_V_per_m2": -1.95, "asymmetry": 0.47, "isotope": "17O", "quadrupole_coupling_size_MHz": 1.2, "highest_NQR_line_MHz": 0.347}, "O21": {"Vzz_1e21_V_per_m2": -3.72, "asymmetry": 0.52, "isotope": "17O", "quadrupole_coupling_size_MHz": 2.31, "highest_NQR_line_MHz": 0.66}, "O22": {"Vzz_1e21_V_per_m2": -3.73, "asymmetry": 0.53, "isotope": "17O", "quadrupole_coupling_size_MHz": 2.31, "highest_NQR_line_MHz": 0.659}, "O23": {"Vzz_1e21_V_per_m2": 3.22, "asymmetry": 0.76, "isotope": "17O", "quadrupole_coupling_size_MHz": 1.99, "highest_NQR_line_MHz": 0.549}, "O24": {"Vzz_1e21_V_per_m2": -2.92, "asymmetry": 0.03, "isotope": "17O", "quadrupole_coupling_size_MHz": 1.81, "highest_NQR_line_MHz": 0.541}}}, "structure": {"cell": {"a": 6.159, "b": 6.165, "c": 15.444, "alpha": 89.7, "beta": 89.63, "gamma": 60.13}, "sites": [["Ca", "1a", 0, 0, 0], ["Ca", "1a", 0.0004, 0.9998, 0.372], ["Ca", "1a", 0.3346, 0.3338, 0.4211], ["Ca", "1a", 0.6653, 0.6649, 0.7128], ["Ca", "1a", 0.6694, 0.6696, 0.0881], ["Ca", "1a", 0.9986, 0.9992, 0.7532], ["V", "1a", 0.1705, 0.1747, 0.2072], ["V", "1a", 0.1764, 0.6583, 0.2068], ["V", "1a", 0.3249, 0.8362, 0.5419], ["V", "1a", 0.3329, 0.3322, 0.6635], ["V", "1a", 0.335, 0.3338, 0.041], ["V", "1a", 0.4972, 0.4974, 0.8791], ["V", "1a", 0.4979, 0.9939, 0.8792], ["V", "1a", 0.6592, 0.1724, 0.2066], ["V", "1a", 0.6681, 0.667, 0.3307], ["V", "1a", 0.8346, 0.834, 0.5422], ["V", "1a", 0.8374, 0.3238, 0.542], ["V", "1a", 0.9936, 0.4992, 0.8793], ["O", "1a", 0.0014, 0.0009, 0.1474], ["O", "1a", 0.0559, 0.4883, 0.1302], ["O", "1a", 0.1456, 0.7054, 0.476], ["O", "1a", 0.148, 0.1459, 0.4757], ["O", "1a", 0.188, 0.6115, 0.9561], ["O", "1a", 0.1894, 0.1921, 0.9512], ["O", "1a", 0.3315, 0.3312, 0.7883], ["O", "1a", 0.3345, 0.3336, 0.2746], ["O", "1a", 0.3379, 0.8242, 0.279], ["O", "1a", 0.3621, 0.8128, 0.8162], ["O", "1a", 0.4614, 0.0564, 0.1296], ["O", "1a", 0.4915, 0.4634, 0.1321], ["O", "1a", 0.502, 0.9914, 0.615], ["O", "1a", 0.5042, 0.5036, 0.6134], ["O", "1a", 0.6111, 0.1863, 0.9561], ["O", "1a", 0.6616, 0.6629, 0.9485], ["O", "1a", 0.6665, 0.6644, 0.4573], ["O", "1a", 0.7061, 0.145, 0.4762], ["O", "1a", 0.8132, 0.3626, 0.8162], ["O", "1a", 0.8157, 0.8163, 0.8159], ["O", "1a", 0.8246, 0.841, 0.2793], ["O", "1a", 0.8428, 0.3366, 0.2793], ["O", "1a", 0.9922, 0.5014, 0.6149], ["O", "1a", 0.9978, 0.9973, 0.6115]], "relaxed_in": "r²SCAN+U (U = 1 eV on V)", "starting_structure": "a calculated one from the Materials Project"}, "ground_state": {"method": "r²SCAN+U", "program": "dft", "energy_above_hull_meV_per_atom": 107, "magnetic_order": "antiferromagnetic", "kind_of_order_is_decided_in_this_method": false}, "notes_on_the_results": {"notes": ["By Löwdin's projections, V1's d orbitals hold 3.27 electrons, and dxy + dx²−y² − (dxz + dyz)/2 − dz² is −0.55, with z along the axis of Vzz; V2's d orbitals hold 3.27 electrons, and dxy + dx²−y² − (dxz + dyz)/2 − dz² is −0.55, with z along the axis of Vzz; V5's d orbitals hold 3.29 electrons, and dxy + dx²−y² − (dxz + dyz)/2 − dz² is −0.61, with z along the axis of Vzz. These counts move charge from anions to cations, so they compare only between sites with like neighbours, and to about 0.03 electron. A positive imbalance makes Vzz more positive, but uneven p orbitals, which aren't counted, often outweigh it.", "Where the asymmetry is near 1, Vzz's sign and axis say little.", "The remaining notes are on the crystal's structure and ground state.", "The crystal's relaxation began in space group P3m1 with 42 atoms in the primitive cell, and didn't keep that symmetry.", "The crystal lies 107 meV per atom above another structure of this formula, one from the Materials Project in space group P2_1/c.", "The magnetic order is undecided, since the lowest states are too close to rank with confidence.", "The electrons with a U may settle in several states, and this is the lowest that a search found in this cell."]}, "run_times": {"this_property": ["r²SCAN+U single point with electric field gradients (84 atoms, 36 k-points, spin-polarised): 18 min on 16 vCPUs (Intel Xeon).", "r²SCAN+U single point (84 atoms, 36 k-points, spin-polarised): 20 min on 16 vCPUs (Intel Xeon).", "Together these used 10 vCPU-hours."]}}